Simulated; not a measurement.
{"formula": "CaY5Au6", "space_group": "Cmmm", "property": "Mössbauer parameters", "of": {"nucleus": "197Au"}, "method": {"name": "r²SCAN", "program": "dft", "known_error": "Those of linear gold(I) were 11 to 38% too small, and those of square-planar gold(III) up to 1.9 mm/s off, most of all where the measured one is near zero."}, "notes": ["Spin–orbit coupling is left out, which can move the gradients at and beside Au. In our tests it moved some heavy elements' by next to nothing, and Bi's in Bi₂Se₃ by over half.", "The line was fitted to shifts from −1.47 to +2.45 mm/s, so one outside that range may be further off."], "caution": "Some of these results are doubtful; see the notes after them.", "structure": {"cell": {"a": 5.064, "b": 15.2, "c": 7.197}, "sites": [["Ca", "2a", 0, 0, 0], ["Y", "2d", 0, 0, 0.5], ["Y", "4i", 0, 0.3359, 0], ["Y", "4j", 0, 0.3339, 0.5], ["Au", "4l", 0, 0.5, 0.2626], ["Au", "8n", 0, 0.1719, 0.2522]], "relaxed_in": "r²SCAN", "starting_structure": "a calculated one from the Alexandria database"}, "values": {"sites": {"Au1": {"isomer_shift_mm_per_s": null, "quadrupole_splitting_mm_per_s": 0.42, "Vzz_1e21_V_per_m2": 3.95, "asymmetry": 0.23, "Vzz_axis": "along a"}, "Au2": {"isomer_shift_mm_per_s": null, "quadrupole_splitting_mm_per_s": 0.5, "Vzz_1e21_V_per_m2": 4.61, "asymmetry": 0.39, "Vzz_axis": "along its bonds to Ca and Y"}}}, "ground_state": {"method": "r²SCAN", "program": "dft", "energy_above_hull_meV_per_atom": 35, "magnetic_order": "none"}, "notes_on_the_results": {"notes": ["The parameters are for atoms at rest. Velocities are for the γ ray of 77.3 keV. The splitting has the sign of eQVzz, for the ground level's tabulated quadrupole moment Q of +547 mb (Stone, IAEA, INDC(NDS)-0833, 2021). A site's number counts its element's sites in the structure's order.", "At Au1 the isomer shift comes out as +6.34 mm/s.", "At Au1, a coarser mesh of k-points changes the quadrupole splitting by 0.03 mm/s.", "At Au2 the isomer shift comes out as +5.91 mm/s.", "At Au2, a coarser mesh of k-points changes the quadrupole splitting by 0.03 mm/s.", "By Löwdin's projections in the DFT code, Au1's d orbitals hold 9.62 electrons, and dxy + dx²−y² − (dxz + dyz)/2 − dz² is −0.01, with z along the axis of Vzz; Au2's d orbitals hold 9.61 electrons, and dxy + dx²−y² − (dxz + dyz)/2 − dz² is −0.01, with z along the axis of Vzz. These counts move charge from anions to cations, so they compare only between sites with like neighbours, and to about 0.03 electron. A positive imbalance makes Vzz more positive, but uneven p orbitals, which aren't counted, often outweigh it.", "The isomer shift is against a source in Pt, from the density at the nucleus by a straight line that is fitted to the measured shifts of 12 sites. It misses those by nearly a fifth of their range, so the shift isn't given as a value."]}, "run_times": {"this_property": ["r²SCAN single point with electric field gradients (12 atoms, 648 k-points): 50 s on 4 vCPUs (Intel Xeon).", "r²SCAN single point with electric field gradients on a coarser k-mesh as a check (12 atoms, 320 k-points): 58 s on 4 vCPUs (Intel Xeon).", "r²SCAN single point (12 atoms, 320 k-points): 11 s on 16 vCPUs (AMD EPYC).", "Together these used 10 vCPU-minutes."]}}